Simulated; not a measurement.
{"material": "Be(0001) on B-ended HfB₂(0001) (aluminium diboride structure)", "family": "metal films on borides", "design": {"metal": "Be(0001)", "substrate": "HfB2(0001):B"}, "interface": "Be(0001) on B-ended HfB₂(0001) (aluminium diboride structure)", "metal_structure": "hcp", "model": "A clean film on a clean face, at 0 K. It is strained to a common cell with at least six of its atoms to a layer, and never to a smaller one or a multiple of that, even where the two lattices match, so it usually meets the face at many different sites. The work of adhesion is the work to part them, or twice the metal's surface energy if that is less. The contact angle follows from it by the Young–Dupré equation.", "method": "r²SCAN+rVV10 with PAW at 450 eV, in the DFT code. The learned potential PET-MAD searched for the face's reconstruction and the film's placing, and DFT relaxed the lowest that it found, with the ceramic's lower half held and the film's outer layers rigid. There is no dipole correction. Each material's crystal and surface energy, and an insulator's band edges, were calculated once beforehand, and aren't among this design's timed runs.", "check_against_measurements": {"summary": "The work of adhesion was compared with published wetting, mostly read at second hand (Samsonov 1973, Passerone 2006 and 2007, and others). Nearly all is of liquid drops, whose works were divided by 0.78, the median ratio of the liquids' measured tensions to the calculated surface energies. On 18 pairs, changes were 1.21 J/m² off, against 1.36 for predicting none. All 18 were calculated to wet fully, though 13 were measured at over 90°, perhaps on oxidised faces. Each value is then twice the metal's surface energy, whatever the substrate. With one disputed pair, Cu on TiB₂, the method is no better than predicting no change. The height is unchecked. Those pairs are all on TiB₂, ZrB₂ and HfB₂, so the other borides are unchecked, as are films of Sb, Bi and compounds.", "properties": {"work of adhesion": {"bar": "missed, with an error in a change of 1.21 J/m² where at most 0.45 was allowed, and 55% of signs right where 80% were needed", "least_change_taken_as_resolved": "1.3 J/m²"}}}, "work_of_adhesion_J_per_m2": 3.74, "work_to_part_J_per_m2": 3.74, "work_to_part_before_sides_relax_J_per_m2": 4.18, "work_to_part_by_PET_MAD_J_per_m2": 2.95, "given_back_as_sides_relax_J_per_m2": {"film": 0.08, "ceramic": 0.36}, "contact_angle_degrees": 29, "metal_surface_energy_J_per_m2": 1.99, "ceramic_surface_energy_mean_of_both_faces_J_per_m2": 4.41, "first_layer_above_highest_ceramic_atom_angstrom": 1.69, "first_layer_to_nearest_ceramic_atom": {"Be–Hf": {"least_angstrom": 3.47, "mean_angstrom": 3.74, "film_atoms": 13, "film_atoms_near_the_least": 9, "near_means_within_angstrom": 0.35}, "Be–B": {"least_angstrom": 1.93, "mean_angstrom": 2.01, "film_atoms": 13, "film_atoms_near_the_least": 13, "near_means_within_angstrom": 0.35}}, "in_the_top_angstrom_of_a_cell_of_the_bare_face": "2 B", "area_angstrom2": 59.5, "film_principal_strains": [0.017, 0.017], "angle_as_laid_between_film_shortest_in_plane_bond_and_face_shortest_repeat_degrees": 5.2, "k_mesh": [4, 4, 1], "structure_relaxed_by_PET_MAD": {"cell_angstrom": [[-7.831, 2.713, 0.0], [1.566, -8.138, 0.0], [0.0, 0.0, 26.742]], "elements": ["Hf", "Hf", "Hf", "Hf", "Hf", "Hf", "Hf", "B", "B", "B", "B", "B", "B", "B", "B", "B", "B", "B", "B", "B", "B", "Hf", "Hf", "Hf", "Hf", "Hf", "Hf", "Hf", "B", "B", "B", "B", "B", "B", "B", "B", "B", "B", "B", "B", "B", "B", "Hf", "Hf", "Hf", "Hf", "Hf", "Hf", "Hf", "B", "B", "B", "B", "B", "B", "B", "B", "B", "B", "B", "B", "B", "B", "Be", "Be", "Be", "Be", "Be", "Be", "Be", "Be", "Be", "Be", "Be", "Be", "Be", "Be", "Be", "Be", "Be", "Be", "Be", "Be", "Be", "Be", "Be", "Be", "Be", "Be", "Be", "Be", "Be", "Be", "Be", "Be", "Be", "Be", "Be", "Be", "Be", "Be", "Be", "Be", "Be", "Be", "Be", "Be", "Be", "Be", "Be", "Be", "Be", "Be", "Be", "Be"], "positions_angstrom": [[-3.132, -5.425, 5.5], [-4.698, -2.713, 5.5], [-6.264, 0.0, 5.5], [0.0, -5.425, 5.5], [-1.566, -2.713, 5.5], [-3.132, 0.0, 5.5], [-6.264, -5.425, 5.5], [-3.132, -3.617, 7.176], [-4.698, -0.904, 7.176], [-6.264, 1.808, 7.176], [0.001, -3.617, 7.176], [-1.566, -0.904, 7.176], [-1.566, -6.33, 7.176], [-6.264, -3.617, 7.176], [-1.567, -4.521, 7.176], [-3.133, -1.808, 7.176], [-4.699, 0.905, 7.176], [-6.265, -1.808, 7.176], [-0.0, -1.808, 7.176], [-0.0, -7.233, 7.176], [-4.699, -4.521, 7.176], [-3.132, -5.425, 8.914], [-4.698, -2.713, 8.914], [-6.265, 0.0, 8.914], [-0.0, -5.425, 8.914], [-1.566, -2.713, 8.914], [-3.132, 0.0, 8.914], [0.0, 0.0, 8.914], [-3.132, -3.618, 10.652], [-4.696, -0.902, 10.665], [-6.26, 1.806, 10.66], [0.002, -3.618, 10.645], [-1.566, -0.905, 10.655], [-1.566, -6.334, 10.663], [-6.264, -3.618, 10.656], [-1.563, -4.519, 10.665], [-3.129, -1.81, 10.657], [-4.697, 0.904, 10.644], [-6.266, -1.807, 10.659], [0.0, -1.812, 10.665], [0.002, -7.234, 10.652], [-4.696, -4.521, 10.654], [-3.136, -5.424, 12.383], [-4.695, -2.716, 12.376], [-6.264, -0.001, 12.391], [0.008, -5.422, 12.382], [-1.568, -2.711, 12.39], [-3.123, 0.003, 12.388], [0.002, 0.004, 12.375], [-3.166, -3.63, 14.073], [-4.679, -0.887, 14.246], [-6.258, 1.809, 14.19], [0.006, -3.627, 13.989], [-1.566, -0.878, 14.1], [-1.571, -6.362, 14.246], [-6.242, -3.61, 14.142], [-1.56, -4.483, 14.273], [-3.117, -1.835, 14.128], [-4.698, 0.913, 13.967], [-6.265, -1.813, 14.168], [-0.026, -1.828, 14.26], [0.041, -7.218, 14.086], [-4.713, -4.53, 14.128], [-0.672, -7.486, 15.891], [-1.607, -5.441, 16.003], [-2.905, -7.343, 15.874], [-1.236, -1.466, 15.943], [-2.543, -3.364, 15.902], [-3.935, -5.274, 15.854], [-6.796, 1.037, 15.963], [-3.533, -1.252, 15.951], [-4.836, -3.196, 15.737], [-6.211, -4.952, 15.711], [-5.77, -1.066, 15.951], [0.74, -5.62, 15.84], [-0.293, -3.541, 15.902], [-0.477, -6.183, 17.66], [-1.477, -4.102, 17.695], [-2.841, -5.989, 17.643], [0.466, -8.262, 17.654], [-2.438, -2.049, 17.671], [-3.788, -3.925, 17.657], [-5.138, -5.755, 17.665], [-3.398, 0.067, 17.629], [-4.727, -1.872, 17.654], [-6.04, -3.698, 17.658], [-5.705, 0.267, 17.647], [-7.021, -1.617, 17.665], [-0.167, -2.238, 17.691], [-0.638, -7.525, 19.457], [-1.602, -5.438, 19.457], [-2.927, -7.316, 19.457], [-1.241, -1.474, 19.457], [-2.566, -3.352, 19.457], [-3.891, -5.23, 19.457], [-6.783, 1.03, 19.457], [-3.53, -1.265, 19.457], [-4.855, -3.143, 19.457], [-6.18, -5.021, 19.457], [-5.819, -1.056, 19.457], [0.687, -5.647, 19.457], [-0.277, -3.56, 19.457], [-0.518, -6.204, 21.242], [-1.482, -4.117, 21.242], [-2.807, -5.995, 21.242], [0.446, -8.29, 21.242], [-2.446, -2.03, 21.242], [-3.771, -3.908, 21.242], [-5.096, -5.786, 21.242], [-3.409, 0.056, 21.242], [-4.735, -1.822, 21.242], [-6.06, -3.7, 21.242], [-5.698, 0.265, 21.242], [-7.024, -1.613, 21.242], [-0.156, -2.239, 21.242]]}, "structure_relaxed_by_DFT": {"cell_angstrom": [[-7.831, 2.713, 0.0], [1.566, -8.138, 0.0], [0.0, 0.0, 26.742]], "elements": ["Hf", "Hf", "Hf", "Hf", "Hf", "Hf", "Hf", "B", "B", "B", "B", "B", "B", "B", "B", "B", "B", "B", "B", "B", "B", "Hf", "Hf", "Hf", "Hf", "Hf", "Hf", "Hf", "B", "B", "B", "B", "B", "B", "B", "B", "B", "B", "B", "B", "B", "B", "Hf", "Hf", "Hf", "Hf", "Hf", "Hf", "Hf", "B", "B", "B", "B", "B", "B", "B", "B", "B", "B", "B", "B", "B", "B", "Be", "Be", "Be", "Be", "Be", "Be", "Be", "Be", "Be", "Be", "Be", "Be", "Be", "Be", "Be", "Be", "Be", "Be", "Be", "Be", "Be", "Be", "Be", "Be", "Be", "Be", "Be", "Be", "Be", "Be", "Be", "Be", "Be", "Be", "Be", "Be", "Be", "Be", "Be", "Be", "Be", "Be", "Be", "Be", "Be", "Be", "Be", "Be", "Be", "Be", "Be", "Be"], "positions_angstrom": [[-3.132, -5.425, 5.5], [-4.698, -2.713, 5.5], [-6.264, 0.0, 5.5], [0.0, -5.425, 5.5], [-1.566, -2.713, 5.5], [-3.132, 0.0, 5.5], [-6.264, -5.425, 5.5], [-3.132, -3.617, 7.176], [-4.698, -0.904, 7.176], [-6.264, 1.808, 7.176], [0.001, -3.617, 7.176], [-1.566, -0.904, 7.176], [-1.566, -6.33, 7.176], [-6.264, -3.617, 7.176], [-1.567, -4.521, 7.176], [-3.133, -1.808, 7.176], [-4.699, 0.905, 7.176], [-6.265, -1.808, 7.176], [-0.0, -1.808, 7.176], [-0.0, -7.233, 7.176], [-4.699, -4.521, 7.176], [-3.132, -5.425, 8.914], [-4.698, -2.713, 8.914], [-6.265, 0.0, 8.914], [0.0, -5.425, 8.914], [-1.566, -2.713, 8.914], [-3.132, 0.0, 8.914], [0.0, 0.0, 8.914], [-3.135, -3.616, 10.639], [-4.699, -0.902, 10.652], [-6.26, 1.81, 10.649], [0.002, -3.618, 10.628], [-1.566, -0.902, 10.641], [-1.566, -6.334, 10.651], [-6.264, -3.619, 10.649], [-1.564, -4.518, 10.653], [-3.131, -1.811, 10.644], [-4.698, 0.905, 10.63], [-6.268, -1.809, 10.648], [0.0, -1.811, 10.653], [0.003, -7.236, 10.64], [-4.697, -4.52, 10.643], [-3.138, -5.427, 12.366], [-4.697, -2.721, 12.38], [-6.264, -0.003, 12.361], [0.007, -5.422, 12.37], [-1.566, -2.713, 12.355], [-3.127, 0.001, 12.354], [0.001, 0.006, 12.381], [-3.141, -3.624, 14.064], [-4.686, -0.887, 14.21], [-6.255, 1.801, 14.17], [-0.004, -3.619, 13.982], [-1.569, -0.886, 14.088], [-1.569, -6.356, 14.197], [-6.25, -3.612, 14.17], [-1.559, -4.491, 14.223], [-3.112, -1.83, 14.123], [-4.697, 0.904, 13.97], [-6.278, -1.799, 14.163], [-0.019, -1.83, 14.226], [0.016, -7.225, 14.08], [-4.699, -4.53, 14.128], [-0.68, -7.489, 15.906], [-1.612, -5.452, 15.985], [-2.917, -7.324, 15.886], [-1.252, -1.443, 15.944], [-2.572, -3.378, 15.916], [-3.954, -5.272, 15.898], [-6.797, 1.056, 15.967], [-3.55, -1.244, 15.952], [-4.859, -3.21, 15.829], [-6.212, -4.938, 15.818], [-5.758, -1.051, 15.958], [0.769, -5.626, 15.9], [-0.262, -3.547, 15.895], [-0.468, -6.178, 17.682], [-1.473, -4.104, 17.713], [-2.843, -5.981, 17.671], [0.458, -8.248, 17.686], [-2.452, -2.046, 17.695], [-3.794, -3.931, 17.692], [-5.141, -5.748, 17.695], [-3.4, 0.072, 17.656], [-4.732, -1.881, 17.677], [-6.041, -3.696, 17.702], [-5.708, 0.277, 17.673], [-7.005, -1.611, 17.702], [-0.169, -2.222, 17.714], [-0.64, -7.52, 19.486], [-1.604, -5.434, 19.486], [-2.929, -7.312, 19.486], [-1.242, -1.469, 19.486], [-2.567, -3.347, 19.486], [-3.893, -5.225, 19.486], [-6.784, 1.035, 19.486], [-3.531, -1.26, 19.486], [-4.856, -3.138, 19.486], [-6.182, -5.016, 19.486], [-5.82, -1.052, 19.486], [0.685, -5.642, 19.486], [-0.278, -3.556, 19.486], [-0.519, -6.199, 21.271], [-1.483, -4.112, 21.271], [-2.808, -5.99, 21.271], [0.444, -8.286, 21.271], [-2.447, -2.026, 21.271], [-3.772, -3.904, 21.271], [-5.097, -5.782, 21.271], [-3.411, 0.061, 21.271], [-4.736, -1.817, 21.271], [-6.061, -3.695, 21.271], [-5.7, 0.27, 21.271], [-7.025, -1.608, 21.271], [-0.158, -2.234, 21.271]]}, "run_times": ["search of a film's placings with PET-MAD (115 atoms): 57 s on 16 vCPUs (AMD EPYC).", "r²SCAN+rVV10 relaxation of a slab, 5 runs (52 to 115 atoms): 29 to 611 s each on 16 vCPUs (AMD EPYC, Intel Xeon)."]}